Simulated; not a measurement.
{"formula": "V3Se4", "space_group": "C2/m", "property": "dilute substitutional solute", "of": {"solute": "Sn"}, "method": {"name": "r²SCAN supercell, relaxed in a fixed cell and corrected for its strain", "program": "dft", "known_error": "In pure non-magnetic metals, plain r²SCAN missed 22 measured heats of solution by 0.13 eV on average and up to 0.5, 32 changes of volume by 0.6 Å³ and up to 3.8, with transition metals' the worst, and 18 bindings with a vacancy by 0.07 eV and up to 0.2, and all three heats at saturation were 0.3 to 0.7 eV too high; no compound was checked; no magnet was checked in this functional."}, "notes": ["One atom of Sn took the place of one of V or Se in an antiferromagnetic supercell of 56 atoms that repeats every 9.7 Å, and the atoms were relaxed in the fixed cell. Each of four unlike sites was calculated.", "An element's sites are numbered in the order in which the structure lists them.", "The remaining notes are on the crystal's structure and ground state.", "r²SCAN can give a metal moments that are too large, or that the real one lacks, and can choose the wrong order.", "r²SCAN's large moments on V made several metals' volumes over 5% too large in our tests."], "caution": "Some of these results are doubtful; see the notes after them.", "values": {"replaces": "V", "site": ["V", "4i", 0.2571, 0, 0.2914], "heat_of_solution_from_its_element_eV": 0.37, "chemical_potential_of_the_replaced_atom_for_that_heat_from_its_element_eV": -1.92, "heat_of_solution_at_saturation_eV": 0.89, "change_of_volume_Å3_per_solute_atom": 15.9}, "structure": {"cell": {"a": 13.303, "b": 3.601, "c": 6.352, "beta": 116.88}, "sites": [["V", "2a", 0, 0, 0], ["V", "4i", 0.2571, 0, 0.2914], ["Se", "4i", 0.1146, 0, 0.4479], ["Se", "4i", 0.3647, 0, 0.0257]], "relaxed_in": "r²SCAN", "starting_structure": "a measured one from the Crystallography Open Database"}, "ground_state": {"method": "r²SCAN", "program": "dft", "energy_above_hull_meV_per_atom": 0, "magnetic_order": "antiferromagnetic"}, "notes_on_the_results": {"notes": ["Its heat of solution on V2 is 0.37 eV, counted from grey Sn (space group Fd-3m). That is for the growth of the host that favours the solute most, with a chemical potential, counted from the element at 0 K, of −1.92 eV for V, in equilibrium with solid V₅Se₈ from the Materials Project. The heat would be 0.74 eV on V1, 2.01 eV on Se1 and 2.15 eV on Se2, in the growth that favours each. So those differences needn't be site preferences. The Sn prefers the site of V2 to that of Se1 by 2.22 eV where the host is grown poorest in V, and the site of V2 to that of Se1 by 0.86 eV where it is poorest in Se. At saturation the heat on V2 is 0.89 eV, with chemical potentials, counted from the elements at 0 K, of −0.52 eV for Sn and −1.92 eV for V, in equilibrium with solid SnSe from the Materials Project and solid V₅Se₈ from the Materials Project. The higher the heat at saturation, the less dissolves. r²SCAN puts grey tin about 0.1 eV too low beside the metal, which raises a heat that is counted from it.", "With the Sn on V2, relaxing moves the nearest atoms: 6 Se by between 0.04 Å inwards and 0.17 Å outwards. The Sn ends 0.19 Å off the site, and as nearest neighbours has 6 Se at 2.59 to 2.80 Å. By the cell's stress and the host's bulk modulus, each atom of Sn would swell the crystal by 15.9 Å³, or 82% of a mean atom's volume. For the fixed cell's strain, 0.04 eV has been taken off its energy there. For a large misfit, larger cells changed the heats by up to 0.2 eV in our three tests, and may change them by more. The Sn itself has next to no moment. The cell has a net moment of 1.92 μB.", "On V1 the Sn would change the volume by +17.6 Å³, and has 6 Se at 2.69 to 2.72 Å and 2 V at 3.18 Å. On Se1 it would change the volume by +3.9 Å³, and has 4 V at 2.71 to 2.91 Å and 1 Se at 2.85 Å. On Se2 it would change the volume by +4.3 Å³, and has 5 V at 2.69 to 2.89 Å.", "No site between the atoms was calculated. Each cell was relaxed again after the Sn had been pushed 0.3 Å off its place, so that no symmetry could hold it. That gained no more than 0.02 eV. A lower form may still have been missed. Zero-point motion and the entropy of vibrations are left out.", "Only the neutral solute was calculated. The host's bands only touch or overlap slightly, so the real crystal may have a gap, and a charged solute may then cost less.", "The remaining notes are on the crystal's structure and ground state.", "Its volume ends 6% larger than in the measured structure from which it began, which is beyond the usual error.", "In its magnetic order, a distortion strains the crystal by up to 1.1% and shifts atoms by up to 0.04 Å, which is averaged out in the structure that is given.", "The ground state's bands, in r²SCAN, touch or overlap only slightly, and that functional can close a real gap."]}, "run_times": {"this_property": ["Choice of a supercell: 2 s on 16 vCPUs (Intel Xeon).", "r²SCAN single point (14 atoms, 600 k-points, spin-polarised): 47 s on 16 vCPUs (AMD EPYC).", "r²SCAN single point, 6 runs (spin-polarised): from 50 s (14 atoms, 600 k-points) to 12 min (56 atoms, 150 k-points) on 16 vCPUs (AMD EPYC), summing to 36 min.", "r²SCAN relaxation in a fixed cell, 12 runs (56 atoms, 18 k-points, spin-polarised): from 91 s (6 steps) to 3.8 min (7 steps) on 16 vCPUs (AMD EPYC), summing to 35 min.", "Together these used 19 vCPU-hours.", "Its runs, timed or not, include those on the perfect crystal, but not any shared ones behind its elements' energies and its competing phases."]}}